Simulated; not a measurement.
{"formula": "LaPO4", "space_group": "P2_1/c", "property": "an insulator's quasiparticle gap, as photoemission measures it", "method": {"name": "G₀W₀, starting from the crystal as relaxed in r²SCAN", "program": "dft", "settings": {"start": "r²SCAN"}, "as_run": ["G₀W₀ from r²SCAN, by the DFT code, on the structure that r²SCAN relaxed in the DFT code, with the screening's full dependence on frequency and without spin–orbit coupling or phonons. G₀W₀'s gap includes the effect of the self-energy's off-diagonal terms."], "by_quantity": ["band gap, least direct gap: G₀W₀ from r²SCAN"], "in_general": "One step of many-body perturbation theory corrects a starting functional's band edges for screened exchange and correlation. Excitons, phonons and spin–orbit coupling, which usually lower absorption edges, are left out. Started from r²SCAN it averaged 0.1 eV above 24 simple solids' measured gaps, and started from HSE06 0.3, scattering by 0.2. Those tests extrapolated the basis, where this calculation takes the DFT code's correction for it, and their errors needn't hold where compact d or f levels form a band edge. None of these tests had the self-energy's off-diagonal terms. The DFT code calculates the quasiparticle levels. Our own scripts extrapolate them in k-points, apply the DFT code's correction for the incomplete basis and the effect of its off-diagonal terms, interpolate the corrections onto the crystal's denser bands, and for heavy atoms may estimate spin–orbit coupling from its effect in r²SCAN."}, "caution": "Some of these results are doubtful; see the notes after them.", "structure": {"cell": {"a": 6.511, "b": 7.098, "c": 8.299, "beta": 126.42}, "sites": [["La", "4e", 0.1818, 0.16, 0.2826], ["P", "4e", 0.3078, 0.6637, 0.1953], ["O", "4e", 0.1172, 0.6694, 0.6194], ["O", "4e", 0.1959, 0.5078, 0.2507], ["O", "4e", 0.3292, 0.6074, 0.0264], ["O", "4e", 0.4187, 0.215, 0.1291]], "relaxed_in": "r²SCAN", "starting_structure": "a measured one from the Crystallography Open Database"}, "values": {"band_gap_by_G₀W₀_from_r²SCAN_in_eV": 8.69, "least_direct_gap_by_G₀W₀_from_r²SCAN_in_eV": 8.8, "excess_of_the_least_direct_gap_over_the_band_gap_by_G₀W₀_from_r²SCAN_in_eV": 0.11}, "notes_on_the_results": {"notes": ["G₀W₀ from r²SCAN, by the DFT code, on the structure that r²SCAN relaxed in the DFT code, with the screening's full dependence on frequency and without spin–orbit coupling or phonons. G₀W₀'s gap includes the effect of the self-energy's off-diagonal terms.", "Band gap by G₀W₀: 8.69 eV, indirect, from the zone-boundary point k = (0.5, 0, 0) to Γ. The least direct gap is 8.80 eV, at Γ. In r²SCAN the conduction-band bottom is at a point near k = (0.32, 0, −0.37), where G₀W₀'s band is too near its own bottom to tell which is lower. Here k is in the reciprocal axes of the conventional cell.", "The off-diagonal terms bring another state to the conduction bottom.", "Convergence: 20 k-points, with the screening and the empty bands cut off at 100 eV, give an unconverged 8.52 eV between the two states that form the edges once the basis is corrected, but before the bands mix. Extrapolating the mesh, from 8 and 20 points, changes that by −0.01 eV. The DFT code's own correction for the incomplete basis, taken from two further runs on that finer mesh, one without it and one with it and with the program's own choice of bands and screening cutoff, changes it by +0.52 eV. The self-energy's off-diagonal terms, which let the bands mix, are from one more run on that mesh, with more bands, and change the gap by −0.34 eV. An edge lies between the mesh's points, where the correction is interpolated. The numerical error is about ±0.27 eV, mostly from the basis. That error's share from the basis isn't measured for this crystal, but is taken as 40% of the correction, and at least 0.25 eV. That of the mixing is taken as 1% of the gap.", "Leaving out phonons usually makes such a gap too wide, but G₀W₀ itself can fall short here, and the two errors then partly cancel: against measured gaps with the phonons' narrowing removed, G₀W₀ from r²SCAN (with an extrapolated basis) was 0.3 eV too narrow in MgO and 0.9 in LiF. r²SCAN can mix the empty f levels of La with the d levels, which the off-diagonal terms can undo. Any remark on the bands' order is for the states before they mix. The compact f levels of La converge very slowly with the basis in GW, so where they form a band edge, the gap rests on the DFT code's correction for that basis, and may be off by a few tenths of an eV. Spin–orbit coupling narrows r²SCAN's gap by 0.03 eV.", "The self-energy's off-diagonal terms, which G₀W₀ usually leaves out, are included here. They change its band gap by −0.34 eV, and that figure may be off by an amount that isn't measured for this crystal."], "on_the_method": {"caveats": ["Leaving out phonons usually makes such a gap too wide, but G₀W₀ itself can fall short here, and the two errors then partly cancel: against measured gaps with the phonons' narrowing removed, G₀W₀ from r²SCAN (with an extrapolated basis) was 0.3 eV too narrow in MgO and 0.9 in LiF.", "r²SCAN can mix the empty f levels of La with the d levels, which the off-diagonal terms can undo. Any remark on the bands' order is for the states before they mix. The compact f levels of La converge very slowly with the basis in GW, so where they form a band edge, the gap rests on the DFT code's correction for that basis, and may be off by a few tenths of an eV.", "The self-energy's off-diagonal terms, which G₀W₀ usually leaves out, are included here. They change its band gap by −0.34 eV, and that figure may be off by an amount that isn't measured for this crystal.", "An edge lies between the mesh's points, where the correction is interpolated. The numerical error is about ±0.27 eV, mostly from the basis. That error's share from the basis isn't measured for this crystal, but is taken as 40% of the correction, and at least 0.25 eV. That of the mixing is taken as 1% of the gap."], "uncertainty_of_the_calculation": {"band gap": "0.27 eV"}}}, "run_times": {"this_calculation": ["G₀W₀@r²SCAN quasiparticle energies with their ground state (24 atoms, 8 k-points, 781 bands, 100 eV screening cutoff): 14 min on 4 vCPUs (Intel Xeon).", "G₀W₀@r²SCAN quasiparticle energies with their ground state (24 atoms, 20 k-points, 781 bands, 100 eV screening cutoff): 12 min on 16 vCPUs (Intel Xeon).", "G₀W₀@r²SCAN quasiparticle energies without the basis correction, with their ground state (24 atoms, 20 k-points, 781 bands, 100 eV screening cutoff): 1.7 min on 16 vCPUs (Intel Xeon).", "G₀W₀@r²SCAN quasiparticle energies with the basis correction, with their ground state (24 atoms, 20 k-points, 570 bands, 101 eV screening cutoff): 41 s on 16 vCPUs (Intel Xeon).", "G₀W₀@r²SCAN quasiparticle energies with the basis correction and off-diagonal terms, with their ground state (24 atoms, 20 k-points, 696 bands, 101 eV screening cutoff): 3.4 min on 16 vCPUs (Intel Xeon).", "r²SCAN single point with band energies, 2 runs (24 atoms, 36 k-points): 12 s (bands at 2 k-points) and 21 s (bands at 8 k-points) on 4 vCPUs (Intel Xeon).", "r²SCAN+SOC single point with band energies (24 atoms, 36 k-points, with a search for the band edges over many further k-points): 16 min on 16 vCPUs (Intel Xeon).", "Together these used 10 vCPU-hours."]}}